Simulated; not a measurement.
{"formula": "Ni2Fe3Nb(PO4)6", "space_group": "R3", "property": "Bader charges", "method": {"name": "r²SCAN+U (U = 2.4 eV on Ni and 2.5 eV on Fe), with Bader's analysis of the density", "program": "our DFT code", "known_error": "In our tests on over 100 crystals, our DFT code's and VASP's mean charges of an element differed by 0.01 e in the median, and by about 0.3 e at most, in perchlorates, where our DFT code's match a calculation with all the electrons."}, "notes": ["Sites are numbered by element in the order of the structure's list, and are given only where an element's atoms differ by 0.05 e or more.", "A Bader charge is not an oxidation state: in a salt it's usually smaller, and in an alloy it also counts how the atoms share the space.", "Our own script averages the atoms' charges, and gives any maximum of the density on a bond between two like atoms of a non-metal or metalloid to those atoms.", "The remaining notes are on the crystal's structure and ground state.", "In our tests on oxides, the gap in r²SCAN with a U missed measured ones by 0.5 eV on average, and was about as often too wide as too narrow.", "r²SCAN+U can choose the wrong magnetic order, or give one to a crystal that really has none."], "caution": "The crystal's structure or ground state is in some doubt; see the notes after the results.", "structure": {"cell": {"a": 8.59, "c": 20.488}, "sites": [["Ni", "3a", 0, 0, -0.0018], ["Ni", "3a", 0, 0, 0.495], ["Fe", "3a", 0, 0, 0.1398], ["Fe", "3a", 0, 0, 0.3508], ["Fe", "3a", 0, 0, 0.6373], ["Nb", "3a", 0, 0, 0.8509], ["P", "9b", 0.0041, 0.7086, 0.2446], ["P", "9b", 0.0332, 0.366, 0.4081], ["O", "9b", 0.003, 0.8035, 0.3064], ["O", "9b", 0.0124, 0.1955, 0.8025], ["O", "9b", 0.0095, 0.8308, 0.9185], ["O", "9b", 0.0199, 0.1843, 0.4214], ["O", "9b", 0.1398, 0.4647, 0.3488], ["O", "9b", 0.1451, 0.6822, 0.8503], ["O", "9b", 0.1664, 0.4873, 0.7356], ["O", "9b", 0.169, 0.6856, 0.2351]], "relaxed_in": "r²SCAN+U (U = 2.4 eV on Ni and 2.5 eV on Fe)", "starting_structure": "a calculated one from the Materials Project"}, "values": {"mean_charges_e": {"Ni": 1.46, "Fe": 2.07, "Nb": 2.98, "P": 3.9, "O": -1.48}, "charges_of_unlike_sites_e": {"O1": -1.5, "O2": -1.39, "O3": -1.45, "O4": -1.5, "O5": -1.5, "O6": -1.5, "O7": -1.5, "O8": -1.5}, "mean_basin_volumes_Å3": {"Ni": 10.4, "Fe": 7.5, "Nb": 8.9, "P": 2.8, "O": 15.1}}, "ground_state": {"method": "r²SCAN+U", "program": "our DFT code", "energy_above_hull_meV_per_atom": 26, "magnetic_order": "ferrimagnetic", "kind_of_order_is_decided_in_this_method": false}, "notes_on_the_results": {"notes": ["The remaining notes are on the crystal's structure and ground state.", "The magnetic order is undecided, since the lowest states are too close to rank with confidence."]}, "run_times": {"this_property": ["Our DFT code, r²SCAN+U single point with Bader charges (36 atoms, 98 k-points, spin-polarised): 72 s on 16 vCPUs (AMD EPYC)."]}}